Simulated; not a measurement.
{"formula": "C29H29NO8S2", "space_group": "P1", "property": "relaxed structure and formation energy", "method": {"name": "r²SCAN+rVV10", "program": "dft", "known_error": "On molecular and organic crystals with hydrogen in our tests, none with a Hubbard U, it put 14 formation energies 0.1 eV per atom below their measured enthalpies, and made volumes 5% too small, on average. Its competing phases and elements may have used any of our builds. Put on one zero, their energies agreed within 0.13 meV per atom in nine of ten, but about one magnetic run in fifty ended in another state."}, "notes": ["The hull is built from a list of measured and predicted phases of these elements, in the same method. Most of those were relaxed by a learned potential and then loosely by DFT, which in a few left the potential's cell as it was.", "The formation energy leaves out zero-point energy, which matters with so much hydrogen.", "The cohesive energy is relative to free atoms, and not to free molecules.", "An organic compound can lie far above the hull and still keep, since its bonds change only over high barriers.", "The groups are judged by their atoms' distances, and leave out bonds to metals.", "A label such as C1 counts that element's sites, in the structure's order.", "The formation energy is relative to graphite, H₂ molecules, O₂ molecules, N₂ molecules and orthorhombic S₈.", "Our list of phases has no other structure of this formula, so none was compared.", "In a crystal of molecules, the gap in r²SCAN+rVV10 was typically 35 to 45% narrower than by G₀W₀ in our tests."], "caution": "Some of these results are doubtful; see the notes after them.", "structure": {"cell": {"a": 7.772, "b": 8.438, "c": 11.067, "alpha": 83.74, "beta": 78.53, "gamma": 71.53}, "sites": [["C", "1a", 0, 0, 0], ["C", "1a", 0.0012, 0.0932, 0.444], ["C", "1a", 0.0232, 0.5591, 0.5764], ["C", "1a", 0.0301, 0.6069, 0.691], ["C", "1a", 0.0832, 0.9672, 0.2352], ["C", "1a", 0.1067, 0.0911, 0.0268], ["C", "1a", 0.1276, 0.9501, 0.3631], ["C", "1a", 0.1396, 0.4046, 0.5353], ["C", "1a", 0.149, 0.073, 0.1445], ["C", "1a", 0.152, 0.5036, 0.7651], ["C", "1a", 0.1626, 0.5575, 0.8872], ["C", "1a", 0.2592, 0.2979, 0.6084], ["C", "1a", 0.2649, 0.3484, 0.7223], ["C", "1a", 0.3933, 0.8069, 0.6258], ["C", "1a", 0.4127, 0.8807, 0.7382], ["C", "1a", 0.5371, 0.7191, 0.1491], ["C", "1a", 0.5407, 0.4257, 0.1283], ["C", "1a", 0.534, 0.5566, 0.5202], ["C", "1a", 0.5851, 0.5687, 0.0746], ["C", "1a", 0.5873, 0.2828, 0.0629], ["C", "1a", 0.675, 0.5671, 0.9518], ["C", "1a", 0.6787, 0.2842, 0.9409], ["C", "1a", 0.6797, 0.2624, 0.4389], ["C", "1a", 0.6894, 0.4002, 0.5135], ["C", "1a", 0.7228, 0.4255, 0.8845], ["C", "1a", 0.7996, 0.092, 0.4667], ["C", "1a", 0.8044, 0.3645, 0.3867], ["C", "1a", 0.9353, 0.8919, 0.0867], ["C", "1a", 0.9761, 0.8776, 0.2048], ["H", "1a", 0.0442, 0.0793, 0.5343], ["H", "1a", 0.072, 0.5117, 0.962], ["H", "1a", 0.1191, 0.6933, 0.8895], ["H", "1a", 0.1135, 0.833, 0.4099], ["H", "1a", 0.1558, 0.1735, 0.956], ["H", "1a", 0.235, 0.141, 0.1663], ["H", "1a", 0.2695, 0.9482, 0.3589], ["H", "1a", 0.3022, 0.5082, 0.9076], ["H", "1a", 0.2573, 0.7916, 0.6324], ["H", "1a", 0.304, 0.999, 0.7548], ["H", "1a", 0.3524, 0.1801, 0.5741], ["H", "1a", 0.3629, 0.2676, 0.7772], ["H", "1a", 0.3992, 0.7978, 0.8201], ["H", "1a", 0.4169, 0.7242, 0.2203], ["H", "1a", 0.4222, 0.8808, 0.5412], ["H", "1a", 0.5125, 0.8342, 0.0912], ["H", "1a", 0.4671, 0.4278, 0.2223], ["H", "1a", 0.5457, 0.9035, 0.7258], ["H", "1a", 0.5537, 0.1721, 0.1053], ["H", "1a", 0.5528, 0.2775, 0.4066], ["H", "1a", 0.6498, 0.7126, 0.1972], ["H", "1a", 0.7059, 0.6789, 0.9085], ["H", "1a", 0.7586, 0.3637, 0.5922], ["H", "1a", 0.7776, 0.4554, 0.3107], ["H", "1a", 0.7923, 0.4249, 0.7894], ["H", "1a", 0.8541, 0.8213, 0.0622], ["H", "1a", 0.9276, 0.7927, 0.2736], ["H", "1a", 0.9326, 0.6438, 0.5187], ["H", "1a", 0.942, 0.7288, 0.7219], ["O", "1a", 0.0999, 0.5009, 0.3088], ["O", "1a", 0.3235, 0.2226, 0.3514], ["O", "1a", 0.4317, 0.604, 0.4451], ["O", "1a", 0.5287, 0.6425, 0.6162], ["O", "1a", 0.6471, 0.992, 0.9175], ["O", "1a", 0.7528, 0.9674, 0.4937], ["O", "1a", 0.7697, 0.1372, 0.7294], ["O", "1a", 0.9633, 0.0187, 0.8788], ["N", "1a", 0.9914, 0.2594, 0.384], ["S", "1a", 0.1499, 0.3497, 0.3844], ["S", "1a", 0.7515, 0.1015, 0.8601]], "relaxed_in": "r²SCAN+rVV10", "before_relaxation": {"source": "a measured one from the Crystallography Open Database", "space_group": "P1", "cell": {"a": 7.976, "b": 8.476, "c": 11.364, "alpha": 83.95, "beta": 80.63, "gamma": 73.02}, "sites": [["C", "1a", 0, 0, 0], ["C", "1a", 0.0015, 0.1001, 0.4343], ["C", "1a", 0.0237, 0.5588, 0.5702], ["C", "1a", 0.0263, 0.5991, 0.6843], ["C", "1a", 0.0764, 0.977, 0.2307], ["C", "1a", 0.1023, 0.0915, 0.027], ["C", "1a", 0.1214, 0.9627, 0.3543], ["C", "1a", 0.1382, 0.4107, 0.5288], ["C", "1a", 0.1399, 0.0791, 0.142], ["C", "1a", 0.1408, 0.5008, 0.7581], ["C", "1a", 0.1471, 0.5454, 0.8816], ["C", "1a", 0.2528, 0.3081, 0.6034], ["C", "1a", 0.2546, 0.3517, 0.7156], ["C", "1a", 0.4077, 0.7948, 0.6038], ["C", "1a", 0.4172, 0.8635, 0.7169], ["C", "1a", 0.4935, 0.7011, 0.1165], ["C", "1a", 0.5244, 0.3981, 0.0973], ["C", "1a", 0.5518, 0.5528, 0.5014], ["C", "1a", 0.5598, 0.544, 0.049], ["C", "1a", 0.5855, 0.2588, 0.0358], ["C", "1a", 0.6585, 0.5429, 0.9383], ["C", "1a", 0.6856, 0.2612, 0.9248], ["C", "1a", 0.6934, 0.266, 0.4228], ["C", "1a", 0.702, 0.3996, 0.4989], ["C", "1a", 0.7218, 0.4046, 0.8754], ["C", "1a", 0.809, 0.0965, 0.4514], ["C", "1a", 0.8126, 0.3675, 0.3785], ["C", "1a", 0.9371, 0.8964, 0.0829], ["C", "1a", 0.9732, 0.8857, 0.1992], ["H", "1a", 0.0434, 0.088, 0.512], ["H", "1a", 0.0877, 0.4819, 0.9396], ["H", "1a", 0.0895, 0.661, 0.8895], ["H", "1a", 0.1132, 0.8564, 0.3918], ["H", "1a", 0.1457, 0.1608, 0.9688], ["H", "1a", 0.2099, 0.1408, 0.1609], ["H", "1a", 0.2431, 0.965, 0.3498], ["H", "1a", 0.2682, 0.5218, 0.8946], ["H", "1a", 0.2909, 0.7817, 0.604], ["H", "1a", 0.3268, 0.9665, 0.7271], ["H", "1a", 0.3289, 0.2088, 0.5765], ["H", "1a", 0.3319, 0.2819, 0.7642], ["H", "1a", 0.3994, 0.7869, 0.783], ["H", "1a", 0.412, 0.6852, 0.1857], ["H", "1a", 0.4321, 0.8681, 0.5358], ["H", "1a", 0.4346, 0.7907, 0.0654], ["H", "1a", 0.4582, 0.3954, 0.1725], ["H", "1a", 0.5313, 0.8814, 0.7137], ["H", "1a", 0.5599, 0.1618, 0.0686], ["H", "1a", 0.5876, 0.2791, 0.3852], ["H", "1a", 0.5918, 0.7265, 0.1409], ["H", "1a", 0.6832, 0.6401, 0.905], ["H", "1a", 0.7614, 0.3653, 0.5702], ["H", "1a", 0.7829, 0.449, 0.3119], ["H", "1a", 0.7883, 0.4072, 0.8004], ["H", "1a", 0.8703, 0.833, 0.0619], ["H", "1a", 0.928, 0.8167, 0.2567], ["H", "1a", 0.9468, 0.6294, 0.5216], ["H", "1a", 0.9476, 0.6965, 0.7123], ["O", "1a", 0.1007, 0.5076, 0.3091], ["O", "1a", 0.3106, 0.2387, 0.3529], ["O", "1a", 0.4577, 0.5984, 0.4263], ["O", "1a", 0.542, 0.6337, 0.5973], ["O", "1a", 0.6802, 0.9652, 0.8946], ["O", "1a", 0.7633, 0.9733, 0.4769], ["O", "1a", 0.8011, 0.1192, 0.7218], ["O", "1a", 0.9722, 0.0151, 0.8776], ["N", "1a", 0.9932, 0.2692, 0.3775], ["S", "1a", 0.1469, 0.3588, 0.3823], ["S", "1a", 0.775, 0.0802, 0.8474]]}}, "values": {"formation_energy_eV_per_atom": -0.219, "energy_above_hull_meV_per_atom": 226, "cohesive_energy_eV_per_atom": 4.93, "band_gap_eV": 4.02, "gap_is_direct": true, "least_direct_gap_eV": 4.02, "density_g_per_cm3": 1.44, "volume_Å3_per_atom": 9.77, "magnetic_order": "none", "covalent_groups_of_non_metals_per_formula_unit": {"C29H29NO8S2": 1}, "dimensions_of_bonding": 0, "is_polar": true, "nearest_neighbours_Å": {"C–H": 1.08, "C–O": 1.21, "C–C": 1.38, "O–S": 1.43, "C–N": 1.44}, "neighbours": {"C1": "2 C at 1.38 Å and 1 O at 1.41 Å", "C2 and C27": "1 H at 1.08 to 1.10 Å, 1 N at 1.44 to 1.47 Å and 2 C at 1.49 to 1.54 Å", "C3, C4, C6, C9, C12, C13, C17, C20, C21, C25, C28 and C29": "1 H at 1.08 to 1.09 Å and 2 C at 1.38 to 1.40 Å (C–C–C 119 to 121°)", "C5, C10 and C19": "3 C at 1.39 to 1.50 Å", "C7": "2 H at 1.09 Å (107° apart) and 2 C at 1.50 and 1.54 Å (C–C–C 113°)", "C8 and C22": "2 C at 1.39 Å (121° apart) and 1 S at 1.74 to 1.76 Å", "C11, C15 and C16": "3 H at 1.09 to 1.10 Å and 1 C at 1.50 Å", "C14": "2 H at 1.09 Å (109° apart), 1 O at 1.45 Å and 1 C at 1.50 Å (O–C–C 107°)", "C18": "2 O at 1.21 and 1.34 Å (125° apart) and 1 C at 1.48 Å", "C23 and C24": "1 H at 1.08 Å and 3 C at 1.48 to 1.53 Å", "C26": "1 O at 1.21 Å and 2 C at 1.48 and 1.54 Å", "H1, H2, H3, H4, H5, H6, H7, H8, H9, H10, H11, H12, H13, H14, H15, H16, H17, H18, H19, H20, H21, H22, H23, H24, H25, H26, H27, H28 and H29": "1 C at 1.08 to 1.10 Å", "O1, O2, O5 and O7": "1 S at 1.43 to 1.44 Å", "O3 and O6": "1 C at 1.21 Å", "O4": "2 C at 1.34 and 1.45 Å (116° apart)", "O8": "1 C at 1.41 Å and 1 S at 1.62 Å (C–O–S 118°)", "N": "2 C at 1.44 and 1.47 Å (112° apart) and 1 S at 1.64 Å", "S1": "2 O at 1.44 Å (121° apart), 1 N at 1.64 Å and 1 C at 1.76 Å", "S2": "3 O (2 at 1.43 and 1 at 1.62 Å, the nearest two 119° apart) and 1 C at 1.74 Å"}, "lowest_mixture_of_other_formulas": [{"formula": "C", "share_of_atoms": 0.388}, {"formula": "H2O", "space_group": "R-3", "share_of_atoms": 0.348, "formation_energy_eV_per_atom": -1.067, "structure_is_from": "the Materials Project"}, {"formula": "CH4", "space_group": "I-43m", "share_of_atoms": 0.163, "formation_energy_eV_per_atom": -0.258, "structure_is_from": "the Materials Project"}, {"formula": "(NH4)2S5", "space_group": "P2_1/c", "share_of_atoms": 0.082, "formation_energy_eV_per_atom": -0.3, "structure_is_from": "the Materials Project"}, {"formula": "(NH4)2S", "space_group": "Fm-3m", "share_of_atoms": 0.02, "formation_energy_eV_per_atom": -0.377, "structure_is_from": "OQMD"}], "energy_above_that_mixture_meV_per_atom": 226}, "measured": ["Measured at 298 K: a = 7.976 Å, b = 8.476 Å, c = 11.364 Å, α = 83.95°, β = 80.63° and γ = 73.02° (Gharpure et al., Organic & biomolecular chemistry, 2012; COD 7152210). The relaxed volume is 6.9% smaller. In the measured cell, the relaxed fractional coordinates put the farthest atom 0.80 Å from its measured place."], "notes_on_the_results": {"notes": ["DFT reaches this structure both by itself and after a learned potential has taken the relaxation's first steps. No distortion of lower symmetry was looked for, except any that an order of spins or orbitals brings, so the crystal may be unstable against one.", "The crystal's relaxation moved far from the starting structure.", "Its volume ends 7% smaller than in the measured structure from which it began. The calculation leaves out thermal and zero-point expansion.", "The strongest bonds, judged by their lengths, form separate C₂₉H₂₉O₈NS₂ groups, and the shortest contact between those is H–O at 2.19 Å. Between atoms other than H it is C–O at 2.93 Å.", "No moments survive from a start with parallel spins.", "The band gap is direct, at the zone-boundary point k = (0, 0, 0.5). Here k is in the reciprocal axes of the conventional cell."]}, "run_times": {"relaxation_and_ground_state": ["The learned potential PET-MAD, first guess at the structure, which DFT may not use (69 atoms): 87 s on 4 vCPUs (AMD EPYC).", "r²SCAN+rVV10 single point, 2 runs (69 atoms, spin-polarised): 22 s (18 k-points) and 26 s (12 k-points) on 16 vCPUs.", "r²SCAN+rVV10 relaxation, 4 runs (69 atoms): from 14 s (18 k-points, 2 steps) to 2.0 min (18 k-points, 16 steps) on 16 vCPUs, summing to 4.0 min.", "r²SCAN+rVV10 single point with band energies, 2 runs (69 atoms, 18 k-points): 56 s (bands at 24 k-points) and 65 s (bands at 95 k-points) on 16 vCPUs.", "Together these used 1.9 vCPU-hours."]}}